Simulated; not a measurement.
{"subject": "ZnO with Ce on 1.39% of the Zn sites (5.9×10²⁰ cm⁻³)", "series": ["Dopants on 1.39% of the Zn sites of ZnO (5.9×10²⁰ cm⁻³)", "Ce on Zn in ZnO"], "host": {"name": "ZnO", "space_group": "P6_3mc", "conventional_vectors_ang": {"a": [3.235, 0.0, 0.0], "b": [-1.618, 2.802, 0.0], "c": [0.0, 0.0, 5.212]}, "about": "Its lattice was relaxed beforehand in our DFT code, with r²SCAN.", "conduction_edge_at": "Γ", "valence_edge_at": "Γ"}, "cell": {"about": "One neutral dopant in a periodic cell with the undoped lattice, so the dopants form an ordered array, all of them substitutional, with no pairs, clusters or compensating defects. It doesn't show whether so much can be dissolved, or how much of it would be active in a real sample. In particular, one neutral dopant can't form a negative DX centre by taking another's electron.", "formula": "Zn71O72Ce", "nearest_dopants_apart_ang": 11.2, "vectors_ang": [[-9.706, -5.604, 0.0], [-9.706, 5.604, 0.0], [0.0, 0.0, -15.635]]}, "structure": {"method": "r²SCAN in VASP 6.6.1 (our patched build), on a k-mesh of 3×3×3, through Γ, with our own optimiser. PBEsol first relaxed 6 starts with no symmetry in a cell of 72 atoms: the dopant on its site, with its neighbours moved out or in, with a bond broken in either of two ways, and shaken. r²SCAN then relaxed the lowest few there, each with the symmetry that it nearly had, and the best once more with no symmetry and a bond stretched. That search was repeated in a cell of 32 atoms, where free electrons cost more, and its best form, if new, was tried too. The lowest, and up to five others that might be lower at this concentration, were then relaxed in this cell. A form with less symmetry is taken only if it's lower by about 0.03 eV. In r²SCAN, a dopant whose valence differs from the replaced atom's began with a moment, and unless one is given lost it, or was lower without it. A hybrid's own relaxation, which wasn't run, might trap a carrier that this leaves free.", "known_error": "The search can miss a lower form for a dopant with two or more spare electrons. ", "site": "Zn site, beside 4 O", "point_group": "m", "keeps_the_site's_symmetry": false, "dopant's_move_ang": 0.1, "bonds_ang": ["O 2.209", "O 2.209", "O 2.217", "O 2.242"], "moment_bohr_magnetons": 0.88, "the_replaced_atom's_bonds_ang": ["O 1.971", "O 1.971", "O 1.971", "O 1.978"], "atoms_near_the_dopant_ang": ["Ce 0.000 0.000 0.000", "O -1.838 -1.056 -0.622", "O -0.004 2.120 -0.622", "O 1.842 -1.063 -0.623", "O -0.006 0.003 2.242", "O 0.001 0.000 -2.973", "Zn -1.707 -0.981 -2.623", "Zn -0.004 1.969 -2.623", "Zn 1.707 -0.985 -2.624", "Zn -1.695 -2.898 0.098", "Zn 1.662 2.917 0.098", "Zn -3.358 -0.009 0.099", "Zn -1.671 2.913 0.099", "Zn 1.690 -2.903 0.097", "Zn 3.359 -0.012 0.097", "Zn 1.660 -0.958 2.795", "Zn -1.671 -0.957 2.794", "Zn -0.006 1.926 2.794", "O -0.004 -3.682 -0.533", "O 3.187 1.844 -0.533", "O -3.197 1.846 -0.536", "O 1.613 -2.788 2.063", "O 3.221 -0.003 2.063", "O -1.623 -2.788 2.064", "O 1.603 2.800 2.064", "O -3.233 -0.003 2.066", "O -1.614 2.802 2.066"], "notes": ["Another form, which lay close in the search's cell, came to no result in this one."]}, "lattice_strain": {"method": "r²SCAN in VASP 6.6.1 (our patched build): the doped cell's stress, less the undoped cell's and corrected for the plane waves' cutoff and the forces left on its atoms, over the host's stiffness. This is the strain that would free the cell, to first order, averaged over the dopant's orientations. It includes the free carriers' own effect. The bands below are at the undoped lattice, and the gap's further change is the undoped host's under this strain, in r²SCAN.", "known_error": "Against measured lattices, for 17 dopants in Si, Ge, diamond, GaAs, GaSb and two oxides, the median error in the strain over the dopants' density was 0.25 Å³, or 9%, with every sign right, which passed our check. In those oxides, Nb's in SrTiO₃ was 1% too large, and Sn's in In₂O₃ 37% too small. It has no layered host.", "mean_linear_strain_percent": 0.321, "by_axis_percent": {"across c": 0.363, "along c": 0.236}, "linear_strain_over_the_dopants'_density_ang3": 5.46, "gap's_further_change_eV": -0.013}, "bands": {"method": "Each method is a self-consistent run in VASP 6.6.1 (our patched build) on the structure above, with a Gaussian smearing of 0.08 eV and no spin–orbit coupling. Our own script unfolds its orbitals by projecting them on the host's Bloch states. A doped cell's band edge is where most of the weight of the host's edge state has gone, so the dopant's own states may lie in the gap beyond it. Where the dopant splits degenerate states, an edge or valley is the mean of those that fold onto one k-point of the cell. Changes are from the same cell with no dopant, and an edge's own shift is against the mean potential at the cores of the host's atoms beyond the dopant's neighbours. A share on an atom is that of the weight within all the atoms' spheres. Carriers count as free where over half of their orbital (or 35%, if that gives a whole number of them) lies on the host's few states nearest the edge, or nearly all on its nearest dozen, and the edge itself holds some. Two filled orbitals that share one such state evenly count as one. The plane waves reach 430 eV, with the PAW files Ce_GW, O_GW and Zn_GW. The undoped host's Fermi surface for that many carriers comes from fine k-meshes of its primitive cell, in the same method, at 0 K, and gives the rigid bands' values. The unfolded band's shift and slope at one pair of k-points then give the values with the dopant, and those with the same carriers in a uniform background in its place. Those points lie away from the array's Bragg planes, on HSE06's surface for the nearest of 0.5, 1, 2 or 3 carriers in the cell. An ordered array also slows an orbital just by mixing in the host's states that it folds nearby, as a random alloy wouldn't. So the slope is divided by that which the same mixture of up to 14 of the nearest would have in the rigid bands. The Fermi level and the edges keep the array's repulsion between those states, except among nearly level ones, whose mean is taken. The optical mass is ne²/ε₀ωp², with ωp unscreened, so a measured plasma edge lies lower by about √ε∞. It has no enhancement by phonons. None of these functionals has the carriers' dynamical screening, which narrows a real doped crystal's gap, and only the hybrid has part of their exchange. The absorption edge is the lowest vertical transition that the carriers don't block, whether or not it's allowed, with no excitons or band tails. The band that holds no carriers is taken to shift as its edge does. The array folds host states near the conduction edge onto each other, and the dopant's self-consistent potential mixes them. The scattering potential is the root-mean-square matrix element between those that first become nearly level, about 0.54 eV from the edge and 0.40 Å⁻¹ apart, times the cell's volume. Where a second band is nearly level at the same wavevector, the mean includes the element with it too, which may be zero by symmetry. In the Born approximation the rate of scattering between them goes as its square. It isn't a mobility, and says nothing of scattering between other states. It's left out where the dopant mixes them strongly with further levels. Levels are from the doped cell's valence edge, and their ranges are over the k-points that were run. The dopant's own are the states with over a quarter of their weight on it, within the energies that were looked at.", "known_error": "The masses missed our check against measured plasma energies: for 10 pairs of host and dopant, HSE06's median error was 32%, and the meta-GGAs' 19 to 34%. In HSE06, Mo in In₂O₃ got no mass, and counts as a miss. P in Ge was within 1%, Sn in In₂O₃ about 10% too light, C in GaAs 45% too heavy, and Nb in SrTiO₃ 65% too light. Two labs' masses for Al in ZnO themselves differ by a factor of 1.8. The rise of the absorption edge, or of the Fermi level over the valence edge, missed our check: for 10 donors in oxides and GaN, HSE06's was always above the measured one, by a median of 0.24 eV, or 82%, and the meta-GGAs' by 0.23 to 0.29 eV. It had the right order in 39 of the 41 pairs of one lab's samples that differ by over 0.05 eV. The gap's narrowing by carriers missed our check: for Si in β-Ga₂O₃ and Zn in GaAs, HSE06 gave only about 12% of that inferred from measurements, and the meta-GGAs about 5%. Which of a dopant's carriers are bound, and its own levels, weren't checked against measurements, and one dopant in a cell can't be a mixture of charge states. Mo on 6.25% of In₂O₃'s In sites has no free electrons here in HSE06, though measured Mo-doped films have 2 to 5×10²⁰ cm⁻³. In our tests on F in ZnO and Al in Si, a cutoff of 620 eV with finer grids moved the meta-GGAs' change of gap, Fermi level and mass by at most 1%. For Al in 54 atoms of Si, a finer k-mesh moved HSE06's by 3%, 1% and under 1%. The array's shape matters. For 147 dopants in two shapes of cell, scaled to one concentration, r²SCAN's change of gap differed by a median of 0.012 eV (28% of it), and for one in ten by over 0.04 eV, or more than its own size. Between two shapes of cell, for 120 donors and acceptors in r²SCAN, the dopant's effect on the Fermi level differed by a median of 0.006 eV (2% of its depth), and for one in ten by over 0.04 eV (9%). Its effect on the mass differed by under 4% of the mass for nine in ten. ", "r²SCAN, a meta-GGA": {"k_mesh": "3×3×3, through Γ", "spin": "It was started with a moment, and the array's moments are all parallel. An edge's level is the two spins' mean.", "outcome": "Each dopant gives 1 free electron to the host's conduction band, or 5.9×10²⁰ cm⁻³.", "moment_bohr_magnetons": {"cell": 0.88, "in_the_dopant's_sphere": 0.77, "in_its_neighbours'": -0.03}, "undoped_gap_eV": 1.232, "gap_change_eV": 0.027, "conduction_edge": {"shift_eV": 0.018, "weight_kept_percent": 96, "on_the_dopant_percent": 0.9, "minority_spin_over_majority_eV": 0.005}, "valence_edge": {"shift_eV": -0.009, "weight_kept_percent": 95, "on_the_dopant_percent": 0.0, "split_in_the_majority_spin_between": [{"shift_eV": -0.257, "weight_percent": 11}, {"shift_eV": 0.024, "weight_percent": 84}], "minority_spin_over_majority_eV": 0.0}, "free_electrons": {"undoped_in_a_uniform_background": {"gap_change_eV": -0.012, "fermi_level_above_the_conduction_edge_eV": 0.872, "absorption_edge's_rise_eV": 0.946, "optical_mass_in_electron_masses": 0.395, "unscreened_plasma_energy_eV": 1.43}, "undoped_with_rigid_bands": {"fermi_level_above_the_conduction_edge_eV": 0.869, "absorption_edge's_rise_eV": 0.955, "optical_mass_in_electron_masses": 0.395, "optical_mass_by_axis": {"across c": 0.401, "along c": 0.384}, "unscreened_plasma_energy_eV": 1.43, "states_at_the_fermi_level_per_eV_cm3": 1.4e+21}, "rigid_bands'_change_with_spin_orbit_coupling": {"fermi_level's_depth_eV": 0.0, "optical_mass_percent": 0}}, "scattering_potential_for_electrons_eV_ang3": 44.0, "dopant's_own_levels": [{"shell": "f", "lies": "in the conduction band", "spin": "majority", "mean_eV": 2.02, "range_eV": [2.01, 2.03], "filled_percent": 88, "on_the_dopant_percent": 95}, {"shell": "f", "lies": "in the conduction band", "spin": "majority", "mean_eV": 3.37, "range_eV": [2.78, 3.94], "filled_percent": 0, "on_the_dopant_percent": 86}, {"shell": "f", "lies": "in the conduction band", "spin": "minority", "mean_eV": 3.87, "range_eV": [3.47, 4.58], "filled_percent": 0, "on_the_dopant_percent": 80}], "energies_looked_at_eV": [-1.2, 4.8], "notes": ["We couldn't follow the unfolded band at the sampled k-points, where the dopant mixes strongly with it or another band crosses it, so it's given no Fermi level or mass."]}, "TASK, a meta-GGA made for band gaps": {"k_mesh": "3×3×3, through Γ", "spin": "It was started with a moment, and the array's moments are all parallel. An edge's level is the two spins' mean.", "outcome": "Each dopant gives 1 free electron to the host's conduction band, or 5.9×10²⁰ cm⁻³.", "moment_bohr_magnetons": {"cell": 0.94, "in_the_dopant's_sphere": 0.85, "in_its_neighbours'": -0.04}, "undoped_gap_eV": 2.066, "gap_change_eV": 0.005, "conduction_edge": {"shift_eV": -0.003, "weight_kept_percent": 96, "on_the_dopant_percent": 1.0, "minority_spin_over_majority_eV": 0.012}, "valence_edge": {"shift_eV": -0.008, "weight_kept_percent": 95, "on_the_dopant_percent": 0.0, "split_in_the_minority_spin_between": [{"shift_eV": -0.262, "weight_percent": 10}, {"shift_eV": 0.024, "weight_percent": 84}], "minority_spin_over_majority_eV": 0.0}, "free_electrons": {"with_the_dopant": {"fermi_level_above_the_conduction_edge_eV": 0.776, "fermi_level_above_the_valence_edge_eV": 2.847, "absorption_edge's_rise_eV": 0.869, "optical_mass_in_electron_masses": 0.418, "unscreened_plasma_energy_eV": 1.39}, "undoped_in_a_uniform_background": {"gap_change_eV": -0.029, "fermi_level_above_the_conduction_edge_eV": 0.793, "absorption_edge's_rise_eV": 0.852, "optical_mass_in_electron_masses": 0.397, "unscreened_plasma_energy_eV": 1.43}, "undoped_with_rigid_bands": {"fermi_level_above_the_conduction_edge_eV": 0.789, "absorption_edge's_rise_eV": 0.877, "optical_mass_in_electron_masses": 0.398, "optical_mass_by_axis": {"across c": 0.404, "along c": 0.386}, "unscreened_plasma_energy_eV": 1.43, "states_at_the_fermi_level_per_eV_cm3": 1.4e+21}}, "band_at_the_fermi_surface": {"slope_over_the_undoped_band's": 0.95, "with_only_the_seven_nearest_put_down_to_the_array": 0.95, "with_the_array's_own_slowing": 0.95, "weight_kept_percent": 86, "on_the_dopant_percent": 8.7, "mostly_in_its_shell": "f", "on_the_replaced_atom_when_undoped_percent": 0.7}, "scattering_potential_for_electrons_eV_ang3": 56.0, "dopant's_own_levels": [{"shell": "f", "lies": "in the conduction band", "spin": "majority", "mean_eV": 2.74, "range_eV": [2.73, 2.75], "filled_percent": 91, "on_the_dopant_percent": 96}, {"shell": "f", "lies": "in the conduction band", "spin": "majority", "mean_eV": 3.82, "range_eV": [3.49, 4.15], "filled_percent": 0, "on_the_dopant_percent": 88}, {"shell": "f", "lies": "in the conduction band", "spin": "minority", "mean_eV": 4.56, "range_eV": [4.2, 5.07], "filled_percent": 0, "on_the_dopant_percent": 83}], "energies_looked_at_eV": [-1.2, 5.6]}, "LAK, a meta-GGA made for gaps and bonding": {"k_mesh": "3×3×3, through Γ", "spin": "It was started with a moment, and the array's moments are all parallel. An edge's level is the two spins' mean.", "outcome": "Each dopant gives 1 free electron to the host's conduction band, or 5.9×10²⁰ cm⁻³.", "moment_bohr_magnetons": {"cell": 0.95, "in_the_dopant's_sphere": 0.93, "in_its_neighbours'": -0.03}, "undoped_gap_eV": 1.463, "gap_change_eV": 0.04, "conduction_edge": {"shift_eV": 0.029, "weight_kept_percent": 96, "on_the_dopant_percent": 0.8, "minority_spin_over_majority_eV": 0.005}, "valence_edge": {"shift_eV": -0.01, "weight_kept_percent": 96, "on_the_dopant_percent": 0.0, "split_in_the_majority_spin_between": [{"shift_eV": -0.255, "weight_percent": 10}, {"shift_eV": 0.02, "weight_percent": 84}], "minority_spin_over_majority_eV": 0.0}, "free_electrons": {"with_the_dopant": {"fermi_level_above_the_conduction_edge_eV": 0.817, "fermi_level_above_the_valence_edge_eV": 2.319, "absorption_edge's_rise_eV": 0.942, "optical_mass_in_electron_masses": 0.413, "unscreened_plasma_energy_eV": 1.4}, "undoped_in_a_uniform_background": {"gap_change_eV": -0.004, "fermi_level_above_the_conduction_edge_eV": 0.836, "absorption_edge's_rise_eV": 0.918, "optical_mass_in_electron_masses": 0.398, "unscreened_plasma_energy_eV": 1.43}, "undoped_with_rigid_bands": {"fermi_level_above_the_conduction_edge_eV": 0.835, "absorption_edge's_rise_eV": 0.921, "optical_mass_in_electron_masses": 0.398, "optical_mass_by_axis": {"across c": 0.403, "along c": 0.388}, "unscreened_plasma_energy_eV": 1.43, "states_at_the_fermi_level_per_eV_cm3": 1.4e+21}}, "band_at_the_fermi_surface": {"slope_over_the_undoped_band's": 0.96, "with_only_the_seven_nearest_put_down_to_the_array": 0.96, "with_the_array's_own_slowing": 0.96, "weight_kept_percent": 90, "on_the_dopant_percent": 5.7, "mostly_in_its_shell": "f", "on_the_replaced_atom_when_undoped_percent": 0.7}, "scattering_potential_for_electrons_eV_ang3": 45.0, "dopant's_own_levels": [{"shell": "f", "lies": "in the conduction band", "spin": "majority", "mean_eV": 2.2, "range_eV": [2.19, 2.2], "filled_percent": 94, "on_the_dopant_percent": 96}, {"shell": "f", "lies": "in the conduction band", "spin": "majority", "mean_eV": 3.53, "range_eV": [3.18, 3.78], "filled_percent": 0, "on_the_dopant_percent": 78}, {"shell": "f", "lies": "in the conduction band", "spin": "majority", "mean_eV": 4.39, "range_eV": [4.19, 4.52], "filled_percent": 0, "on_the_dopant_percent": 84}, {"shell": "f", "lies": "in the conduction band", "spin": "minority", "mean_eV": 4.53, "range_eV": [3.81, 5.25], "filled_percent": 0, "on_the_dopant_percent": 76}], "energies_looked_at_eV": [-1.2, 5.0]}, "no_result": {"HSE06": "It wasn't run in this cell."}, "agreement": "The methods agree on the number of free carriers. At the undoped lattice the gap widens in r²SCAN and LAK, and changes by no more than 0.01 eV in TASK. Against the rigid bands', the optical mass changes by no more than 8% in TASK and LAK."}, "run_times": ["PBEsol relaxation of a doped cell in VASP, 8 runs (72 atoms): 656 to 2,514 s each on 16 vCPUs (AMD EPYC, Intel Xeon).", "a relaxation of a doped cell in VASP, with no result as it stopped with an error: 1,957 s on 16 vCPUs (AMD EPYC).", "r²SCAN relaxation of a doped cell in VASP, 17 runs (32 to 144 atoms): 675 to 32,403 s each on 32 vCPUs (AMD EPYC, Intel Xeon).", "PBEsol relaxation of a doped cell in VASP, 6 runs (32 atoms): 255 to 1,463 s each on 8 vCPUs (AMD EPYC, Intel Xeon).", "r²SCAN relaxation of a doped cell in VASP, 6 runs (32 atoms): 973 to 10,771 s each on 16 vCPUs (AMD EPYC, Intel Xeon).", "a relaxation of a doped cell in VASP, with no result as it passed its time limit, 2 runs: 43,204 s each on 32 vCPUs (AMD EPYC, Intel Xeon).", "r²SCAN bands of the doped cell in VASP (144 atoms): 8,698 s on 32 vCPUs (Intel Xeon).", "r²SCAN bands of the undoped cell in VASP (144 atoms): 1,694 s on 32 vCPUs (AMD EPYC).", "r²SCAN bands of the undoped cell with carriers in a uniform background in VASP (144 atoms): 1,873 s on 32 vCPUs (Intel Xeon).", "TASK bands of the doped cell in VASP (144 atoms): 10,260 s on 32 vCPUs (Intel Xeon).", "TASK bands of the undoped cell in VASP (144 atoms): 2,910 s on 32 vCPUs (Intel Xeon).", "TASK bands of the undoped cell with carriers in a uniform background in VASP (144 atoms): 2,340 s on 32 vCPUs (AMD EPYC).", "LAK bands of the doped cell in VASP (144 atoms): 8,800 s on 32 vCPUs (Intel Xeon).", "LAK bands of the undoped cell in VASP (144 atoms): 3,335 s on 32 vCPUs (AMD EPYC).", "LAK bands of the undoped cell with carriers in a uniform background in VASP (144 atoms): 2,055 s on 32 vCPUs (AMD EPYC).", "r²SCAN stress of the doped cell in VASP (144 atoms): 35,688 s on 32 vCPUs (AMD EPYC).", "r²SCAN stress of the undoped cell in VASP (144 atoms): 1,878 s on 32 vCPUs (Intel Xeon)."]}